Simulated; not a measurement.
{"formula": "Ni7PdSi8", "space_group": "P-1", "property": "dilute substitutional solute", "of": {"solute": "P"}, "method": {"name": "r²SCAN supercell, relaxed in a fixed cell and corrected for its strain", "program": "dft", "known_error": "In pure non-magnetic metals, plain r²SCAN missed 22 measured heats of solution by 0.13 eV on average and up to 0.5, 32 changes of volume by 0.6 Å³ and up to 3.8, with transition metals' the worst, and 18 bindings with a vacancy by 0.07 eV and up to 0.2, and all three heats at saturation were 0.3 to 0.7 eV too high; no compound was checked."}, "notes": ["One atom of P took the place of one of Si or Ni or Pd in a supercell of 64 atoms that repeats every 8.8 Å, and the atoms were relaxed in the fixed cell. Each of 16 unlike sites was calculated.", "An element's sites are numbered in the order in which the structure lists them."], "structure": {"cell": {"a": 7.653, "b": 7.67, "c": 8.481, "alpha": 114.39, "beta": 114.27, "gamma": 94.95}, "sites": [["Ni", "2i", 0.029, 0.3393, 0.3773], ["Ni", "2i", 0.1616, 0.9668, 0.6213], ["Ni", "2i", 0.2247, 0.9147, 0.1267], ["Ni", "2i", 0.2777, 0.5907, 0.8701], ["Ni", "2i", 0.3405, 0.5273, 0.3751], ["Ni", "2i", 0.4137, 0.2195, 0.1277], ["Ni", "2i", 0.4686, 0.1564, 0.6196], ["Pd", "2i", 0.0921, 0.2783, 0.8748], ["Si", "2i", 0.064, 0.6349, 0.382], ["Si", "2i", 0.1118, 0.1894, 0.1309], ["Si", "2i", 0.1414, 0.0673, 0.3821], ["Si", "2i", 0.2111, 0.622, 0.1345], ["Si", "2i", 0.3063, 0.8897, 0.8744], ["Si", "2i", 0.3629, 0.4448, 0.6257], ["Si", "2i", 0.4016, 0.3053, 0.8747], ["Si", "2i", 0.4418, 0.8598, 0.6236]], "relaxed_in": "r²SCAN", "starting_structure": "an ordered model of a disordered alloy, made by putting other elements into a structure from the Materials Project or the Crystallography Open Database and relaxing it with the learned potential PET-OMat"}, "values": {"replaces": "Si", "site": ["Si", "2i", 0.1414, 0.0673, 0.3821], "heat_of_solution_from_its_element_eV": 0.08, "chemical_potential_of_the_replaced_atom_for_that_heat_from_its_element_eV": -0.1, "heat_of_solution_at_saturation_eV": 0.38, "change_of_volume_Å3_per_solute_atom": -0.2}, "ground_state": {"method": "r²SCAN", "program": "dft", "energy_above_hull_meV_per_atom": 21, "magnetic_order": "none"}, "notes_on_the_results": {"notes": ["Its heat of solution on Si3 is 0.08 eV, counted from black P (space group Cmce; measured enthalpies usually start from red P or else from white P, which lies higher). By these energies the host lies above a mixture of other phases, and so can't grow in equilibrium. The conditions that those would set stand in for its growth, with a chemical potential, counted from the element at 0 K, of −0.10 eV for Si. The heat would be 0.09 eV on Si5, 0.09 eV on Si8, 0.10 eV on Si6, 0.10 eV on Si1, 0.13 eV on Si2, 0.13 eV on Si4, 0.22 eV on Si7, 2.00 eV on Ni4, 2.01 eV on Ni3, 2.01 eV on Pd, 2.29 eV on Ni6, 2.31 eV on Ni2, 2.33 eV on Ni7, 2.34 eV on Ni1 and 2.37 eV on Ni5. At saturation the heat on Si3 is 0.38 eV, with chemical potentials, counted from the elements at 0 K, of −0.31 eV for P and −0.10 eV for Si, in equilibrium with solid NiSi₂ from the Materials Project, solid NiSi from the Materials Project and solid NiSi₃P₄ from the Materials Project. The higher the heat at saturation, the less dissolves. The host lies 21 meV per atom above its competing phases of other formulas, and is taken as level with them for the chemical potentials, which is a convention: setting them by the host and some of those phases could move a heat by many times that much.", "With the P on Si3, relaxing moves the nearest atoms: 5 Ni by 0.04 Å inwards on average; 1 Pd by under 0.01 Å; 2 Si by 0.02 Å outwards. The P ends 0.05 Å off the site, and as nearest neighbours has 5 Ni at 2.24 to 2.39 Å, 1 Pd at 2.50 Å and 2 Si at 2.60 to 2.63 Å. By the cell's stress and the host's bulk modulus, each atom of P would hardly change the crystal's volume, by −0.2 Å³. This state has no moments, and no run started with one on the solute.", "On Si5 the P would change the volume by +0.0 Å³, and has 6 Ni at 2.21 to 2.40 Å and 2 Si at 2.69 Å. On Si8 it would change the volume by −0.1 Å³, and has 6 Ni at 2.22 to 2.39 Å and 2 Si at 2.64 to 2.69 Å. On Si6 it would change the volume by −0.1 Å³, and has 6 Ni at 2.20 to 2.40 Å and 2 Si at 2.62 to 2.69 Å. On Si1 it would change the volume by −0.2 Å³, and has 5 Ni at 2.18 to 2.43 Å, 1 Pd at 2.41 Å and 1 Si at 2.64 Å. On Ni4 it would change the volume by +8.5 Å³, and has 6 Si at 2.22 to 2.79 Å, 2 Ni at 2.43 to 3.18 Å and 1 Pd at 2.67 Å. On Pd it would change the volume by +2.8 Å³, and has 6 Si at 2.26 to 2.70 Å and 4 Ni at 2.48 to 3.19 Å.", "No site between the atoms was calculated. Each cell was relaxed again after the P had been pushed 0.3 Å off its place, so that no symmetry could hold it. That gained no more than 0.02 eV. A lower form may still have been missed. Zero-point motion and the entropy of vibrations are left out."]}, "run_times": {"this_property": ["Choice of a supercell: 2 s on 16 vCPUs (Intel Xeon).", "r²SCAN single point, 35 runs: from 1.8 min (64 atoms, 3×3×3 k-mesh, spin-polarised) to 9.6 min (64 atoms, 200 k-points) on 16 vCPUs (AMD EPYC), summing to 2.5 h.", "r²SCAN relaxation in a fixed cell, 48 runs (64 atoms, 3×3×3 k-mesh): from 69 s (4 steps) to 2.8 min (7 steps) on 16 vCPUs (AMD EPYC), summing to 81 min.", "Together these used 61 vCPU-hours.", "Its runs, timed or not, include those on the perfect crystal, but not any shared ones behind its elements' energies and its competing phases."]}}